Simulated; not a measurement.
{"formula": "C11H13N2O2PS", "space_group": "P-1", "property": "orbital make-up of the electronic states", "method": {"name": "r²SCAN+rVV10, with Löwdin's projections of the states", "program": "our DFT code", "known_error": "In our tests on 61 crystals, our DFT code and VASP agreed within 0.05 eV on a centre and 1 point on a share nine times in ten, but another choice of orbitals often changes a share by 10 to 60% of itself, and typically moves a centre by 0.1 eV, or by 0.3 for an early metal's d and 0.7 for a metal's p."}, "notes": ["Our DFT code projects the states on free atoms' orbitals, made orthogonal by Löwdin's method, and our own script averages over energy, so counts and shares are approximate.", "A shell's centre is the mean energy of the middle 80% of its filled states, over all its element's atoms, and its marks are the means around their 10% and 90% points. Its count includes its share of the bonds, so a formally empty shell has one too.", "Energies are from the valence-band top, and states are counted down to −12 eV. A shell may have gaps between its marks, so its centre is a mean and needn't be a level. Weight in a distant band can pull a mark far out, and the centre too.", "The shares of the highest filled and the lowest empty state are means over any states that are degenerate with them. Those within 0.3 eV can differ, since a flatter band nearby can outweigh that state.", "The rest of the states lies in shells that aren't named, such as most elements' outer s, or in no orbital, as between the atoms.", "The remaining notes are on the crystal's structure and ground state.", "In a crystal of molecules, the gap in r²SCAN+rVV10 was typically 35 to 45% narrower than by G₀W₀ in our tests."], "caution": "Some of these results are doubtful; see the notes after them.", "values": {"filled_shells": {"C 2p": {"electrons_per_atom": 2.8, "centre_eV": -5.08, "lower_mark_eV": -9.3, "upper_mark_eV": -1.5}, "H 1s": {"electrons_per_atom": 0.7, "centre_eV": -5.47, "lower_mark_eV": -10.2, "upper_mark_eV": -2.8}, "P 3p": {"electrons_per_atom": 1.6, "centre_eV": -6.53, "lower_mark_eV": -10.9, "upper_mark_eV": -1.8}, "O 2p": {"electrons_per_atom": 4.6, "centre_eV": -3.97, "lower_mark_eV": -8.1, "upper_mark_eV": -0.9}, "N 2p": {"electrons_per_atom": 3.7, "centre_eV": -5.4, "lower_mark_eV": -10.7, "upper_mark_eV": -0.6}, "S 3p": {"electrons_per_atom": 4.6, "centre_eV": -1.42, "lower_mark_eV": -4.6, "upper_mark_eV": -0.3}}, "shares_within_0.3_eV_of_the_valence_band_top_percent": {"C 2p": 46, "N 2p": 30, "S 3p": 13, "O 2p": 5, "H 1s": 3, "the rest": 3}, "shares_within_0.3_eV_of_the_conduction_band_bottom_percent": {"C 2p": 74, "O 2p": 10, "N 2p": 7, "S 3p": 1, "H 1s": 1, "P 3p": 1, "the rest": 5}, "shares_of_the_highest_filled_state_percent": {"C 2p": 50, "N 2p": 32, "S 3p": 9, "O 2p": 4, "H 1s": 3, "the rest": 3}, "shares_of_the_lowest_empty_state_percent": {"C 2p": 71, "O 2p": 12, "N 2p": 6, "H 1s": 2, "P 3p": 1, "S 3p": 1, "the rest": 7}}, "structure": {"cell": {"a": 6.813, "b": 9.796, "c": 10.185, "alpha": 61.21, "beta": 77.49, "gamma": 83.14}, "sites": [["C", "2i", 0.1048, 0.254, 0.059], ["C", "2i", 0.1094, 0.1044, 0.1824], ["C", "2i", 0.1123, 0.657, 0.601], ["C", "2i", 0.2045, 1.0008, 0.8309], ["C", "2i", 0.2073, 0.9304, 0.4411], ["C", "2i", 0.2241, 0.0751, 0.2935], ["C", "2i", 0.2198, 0.3702, 0.0436], ["C", "2i", 0.3102, 0.1417, 0.693], ["C", "2i", 0.3154, 0.5745, 0.6167], ["C", "2i", 0.343, 0.1933, 0.2726], ["C", "2i", 0.3429, 0.3396, 0.1482], ["H", "2i", 0.0003, 0.5828, 0.6061], ["H", "2i", 0.0118, 0.2774, 0.976], ["H", "2i", 0.0576, 0.6888, 0.6915], ["H", "2i", 0.2045, 1.0021, 0.9376], ["H", "2i", 0.2137, 0.4862, 0.9485], ["H", "2i", 0.2735, 0.8921, 0.8371], ["H", "2i", 0.3022, 0.4652, 0.7228], ["H", "2i", 0.3614, 0.1178, 0.597], ["H", "2i", 0.3681, 0.5464, 0.5236], ["H", "2i", 0.4264, 0.646, 0.6166], ["H", "2i", 0.4313, 0.184, 0.7177], ["H", "2i", 0.4339, 0.167, 0.3573], ["H", "2i", 0.4328, 0.431, 0.1348], ["P", "2i", 0.0615, 0.7981, 0.3051], ["O", "2i", 0.1584, 0.2674, 0.6519], ["O", "2i", 0.2675, 0.9225, 0.5499], ["N", "2i", 0.001, 0.9843, 0.1987], ["N", "2i", 0.1177, 0.8032, 0.4557], ["S", "2i", 0.2601, 0.6911, 0.2205]], "relaxed_in": "r²SCAN+rVV10", "starting_structure": "a measured one from the Crystallography Open Database"}, "ground_state": {"method": "r²SCAN+rVV10", "program": "our DFT code", "energy_above_hull_meV_per_atom": 201, "magnetic_order": "none"}, "notes_on_the_results": {"notes": ["What a shell has below the lowest energy that is counted, as in the 2s bands of N, O and F, is left out, so its count can be short. That limit may run through a band here, so the marks and centres of H 1s, P 3p and N 2p may depend on it.", "The remaining notes are on the crystal's structure and ground state.", "Its volume ends 7% smaller than in the measured structure from which it began. The calculation leaves out thermal and zero-point expansion."]}, "run_times": {"this_property": ["Our DFT code, r²SCAN+rVV10 single point with density of states (60 atoms, 36 k-points, 441-point k-mesh for the density of states): 4.8 min on 16 vCPUs (Intel Xeon)."]}}